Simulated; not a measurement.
{"material": "HfO2 with uncompensated vacancies on 3.12% of the O sites, as a (111) film at 0% biaxial strain", "wanted": "its permittivity, stiffness and piezoelectric constants", "series": ["HfO2 with n uncompensated anion vacancies, in a cell of 32 formula units, as a (111) film at 0% strain: the number n changes", "Fluorite oxides with 2 uncompensated anion vacancies, in a cell of 32 formula units, as a (111) film at 0% strain: the host changes", "HfO2 with 2 uncompensated anion vacancies, in a cell of 32 formula units, as a (111) film: the strain changes"], "method": "Plane-wave PAW DFT in our DFT code, at 0 K, in a neutral periodic cell of 32 formula units, Hf32O62, with a smooth cutoff centred at 570 eV (510 in HSE06). Structures were searched with the learned potential PET-MAD, and relaxed on the forces of r²SCAN+rVV10. Vacancies and guest anions are on the lowest sites that a search of each stress-free phase found. The search for the tetragonal phase leans against forms in which Hf and Zr lose their eighth bond, so such a form can lie lower. The film is a bulk cell with no surfaces, whose plane is held at this strain from the same composition's stress-free polar phase (positive is tensile). It can stretch and shear out of that plane. The other phases are clamped to that plane, each in the lowest of the orientations that fit it best. One that wasn't found may last in an orientation that fits less well. Values in r²SCAN, PBEsol and LDA are each relaxed again in that functional, on its own lattice. Gaps are between the last filled and the first empty level on four k-points that include Γ, after a search for lower electronic states, and HSE06's are on the r²SCAN+rVV10 structures. Optical permittivities and Born charges are by perturbation theory, on k-points that our DFT code refines. The ions' harmonic response, the stiffness and the Berry phases are by finite differences on the k-point (¼, ¼, ¼).", "definitions": "Permittivities are relative and at fixed strain, stiffnesses are at fixed field, and piezoelectric constants are the proper ones. All are those of one domain, with no part from moving walls, hopping defects or a change of phase. Axes 1, 2 and 3 are x, y and z, which lie along or near each cell's a, b and c. In the polar phase a is the long axis, and c points along the polarisation as counted from the fluorite structure. The tetragonal phase has a cell like the fluorite's, and its fourfold axis is that of its largest shift, which is usually a. d33f is along the normal of the film, with the plane across it clamped. A mean is a third of the trace. Stiffnesses are the slopes of the stress in the strained state, and C13 is that of σ3. The effective polar frequency is that at which one vibration with all the Born charges' strength would give the ions' part of the permittivity. The shifts are means along axis 3, for a field or a strain along it, and linearity is tested only there. Coordinations are Hoppe's effective ones.", "known_errors": ["Mean errors of r²SCAN+rVV10 against measurements at room temperature, with marks that were set beforehand: monoclinic and polar fluorites' static permittivity, 17% on 4 values (mark 25%); bulk yttria-stabilised zirconia's static permittivity, 21% on 4 values (mark 20%) and 44% on 1 change with doping, which misses; doped tetragonal and cubic films' static permittivity, 41% on 6 values (mark 25%), which misses; yttria-stabilised zirconia's optical permittivity, 9% on 1 value (mark 10%).", "For HfO2 and its alloys alone, the sizes were off by these amounts: static permittivity −31 to +145% (8 values).", "For ZrO2 and its alloys alone, the sizes were off by these amounts: static permittivity −11 to +27% (6 values); optical permittivity +9% (1 value).", "Laboratories differ by up to about half on these permittivities. Stiffnesses, piezoelectric constants, strained films and uncompensated vacancies weren't checked against measurements.", "Against denser k-meshes, in one or two doped cells, the semilocal permittivities, stiffnesses and e33 moved by 0.2% at most, and the shears' e by under 2%, but the one k-point splits tetragonal HfO2's two equal principal values by up to 6%.", "In 16 polar cells VASP, along our DFT code's patterns of shifts, differed on average by 2.9% in the ions' part of ε33, 3.7% in e33 and 0.6% in C33.", "In 3 doped hafnias, the standard deviation between two or three quasi-random arrangements was 0 to 2% in the monoclinic phase's mean static permittivity, 1 to 5% in the polar one's, 18 to 39% in the tetragonal one's and 7 to 43% in e33.", "In 5 doped zirconias, the standard deviation between two or three quasi-random arrangements was 0 to 1% in the monoclinic phase's mean static permittivity, 1 to 10% in the polar one's, 2 to 7% in the tetragonal one's and 3 to 32% in e33."], "doubts": ["Some of these results are doubtful; see the notes after them."], "phases": {"polar orthorhombic (Pca2₁)": {"mean_static_permittivity": {"r²SCAN+rVV10": 21.2, "r²SCAN": 21.8, "PBEsol": 22.5, "LDA": 21.4}, "static_permittivity_normal_to_the_film": {"r²SCAN+rVV10": 21.1, "r²SCAN": 21.8, "PBEsol": 22.5, "LDA": 21.4}, "static_permittivity_11_22_33": {"r²SCAN+rVV10": [19.1, 23.0, 21.5], "r²SCAN": [19.6, 23.8, 22.1], "PBEsol": [20.3, 24.9, 22.3], "LDA": [19.4, 23.7, 21.1]}, "mean_optical_permittivity": {"r²SCAN+rVV10": 5.08, "r²SCAN": 5.05, "PBEsol": 5.54, "LDA": 5.58}, "e33_C_per_m2": {"r²SCAN+rVV10": -1.65, "r²SCAN": -1.49, "PBEsol": -1.59, "LDA": -1.76}, "e31_C_per_m2": {"r²SCAN+rVV10": -1.41, "r²SCAN": -1.61, "PBEsol": -1.36, "LDA": -1.15}, "e32_C_per_m2": {"r²SCAN+rVV10": -1.41, "r²SCAN": -1.4, "PBEsol": -1.37, "LDA": -1.35}, "e15_C_per_m2": {"r²SCAN+rVV10": -0.19, "r²SCAN": -0.23, "PBEsol": -0.18, "LDA": -0.12}, "e24_C_per_m2": {"r²SCAN+rVV10": 0.65, "r²SCAN": 0.65, "PBEsol": 0.7, "LDA": 0.73}, "d33f_pm_per_V": {"r²SCAN+rVV10": -1.68, "r²SCAN": -1.77, "PBEsol": -1.64, "LDA": -1.45}, "C11_C22_C33_GPa": {"r²SCAN+rVV10": [406, 403, 375], "r²SCAN": [387, 403, 381], "PBEsol": [387, 383, 358], "LDA": [421, 401, 365]}, "C23_C13_C12_GPa": {"r²SCAN+rVV10": [127, 118, 158], "r²SCAN": [127, 111, 148], "PBEsol": [124, 116, 153], "LDA": [132, 131, 170]}, "C44_C55_C66_GPa": {"r²SCAN+rVV10": [98, 99, 141], "r²SCAN": [96, 93, 136], "PBEsol": [90, 93, 133], "LDA": [95, 102, 144]}, "gap_eV": {"r²SCAN+rVV10": 1.6, "r²SCAN": 1.58, "PBEsol": 1.3, "LDA": 1.28, "HSE06": 2.17}, "lattice_constants_A": {"r²SCAN+rVV10": [5.229, 5.015, 5.024], "r²SCAN": [5.243, 5.028, 5.041], "PBEsol": [5.226, 5.015, 5.022], "LDA": [5.181, 4.974, 4.976]}, "what_explains_them_in_r²SCAN+rVV10": {"volume_per_cation_site_A3": 32.94, "density_g_per_cm3": 10.561, "by_element": {"Hf": {"coordination": 6.6, "bond_A": 2.128, "bader_charge_e": 2.65, "mean_born_charge_e": 5.13, "shift_against_O_pm_per_MV_per_cm": 0.67, "shift_against_O_pm_per_percent_of_strain": -1.19}, "O": {"coordination": 3.4, "bond_A": 2.127, "bader_charge_e": -1.37, "mean_born_charge_e": -2.65}}, "mean_stress_in_the_plane_GPa": -0.1, "anions'_mean_polar_shift_A": 0.302, "vacancies'_and_guest_anions'_sites": [{"what": "anion vacancy", "bonded_sites": ["Hf", "Hf", "Hf", "Hf"], "nearest_vacancy_A": 2.6}, {"what": "anion vacancy", "bonded_sites": ["Hf", "Hf", "Hf", "Hf"], "nearest_vacancy_A": 2.6}], "effective_polar_frequency_per_cm": 315, "ions'_part_of_the_permittivity_33": {"linear": 16.6, "between fields of ±1 MV/cm": 16.6}, "with_the_ions_clamped": {"e33_C_per_m2": 0.62, "C33_GPa": 438}, "ions'_part_of_e33_C_per_m2": {"linear": -2.28, "between strains of ±0.5%": -2.28}}}, "tetragonal (P4₂/nmc)": {"orientation": "It has its fourfold axis at about 55° to the film's normal.", "mean_static_permittivity": {"r²SCAN+rVV10": 51.1, "r²SCAN": 35.8, "PBEsol": 52.0, "LDA": 59.3}, "static_permittivity_normal_to_the_film": {"r²SCAN+rVV10": 51.7, "r²SCAN": 31.5, "PBEsol": 48.5, "LDA": 70.2}, "static_permittivity's_principal_values": {"r²SCAN+rVV10": [17.9, 66.7, 68.6], "r²SCAN": [19.0, 38.6, 49.9], "PBEsol": [19.6, 63.6, 73.0], "LDA": [18.7, 60.1, 99.1]}, "mean_optical_permittivity": {"r²SCAN+rVV10": 5.1, "r²SCAN": 5.07, "PBEsol": 5.6, "LDA": 5.67}, "gap_eV": {"r²SCAN+rVV10": 1.41, "r²SCAN": 1.45, "PBEsol": 1.03, "LDA": 1.1, "HSE06": 1.98}, "lattice_constants_A": {"r²SCAN+rVV10": [5.169, 5.051, 5.051], "r²SCAN": [5.18, 5.092, 5.075], "PBEsol": [5.159, 5.055, 5.055], "LDA": [5.106, 4.995, 4.995]}, "share_of_Hf_and_Zr_with_eight_bonds_of_those_that_vacancies_allow": {"r²SCAN+rVV10": 0.88, "r²SCAN": 0.42, "PBEsol": 0.83, "LDA": 1.0}, "what_explains_them_in_r²SCAN+rVV10": {"angles_deg": [89.3, 90.4, 90.3], "volume_per_cation_site_A3": 32.97, "density_g_per_cm3": 10.552, "by_element": {"Hf": {"coordination": 6.4, "bond_A": 2.133, "bader_charge_e": 2.66, "mean_born_charge_e": 5.17, "shift_against_O_pm_per_MV_per_cm": 2.7}, "O": {"coordination": 3.3, "bond_A": 2.133, "bader_charge_e": -1.37, "mean_born_charge_e": -2.67}}, "mean_stress_in_the_plane_GPa": 0.7, "anions'_mean_tetragonal_shift_along_a_b_c_A": [0.28, 0.01, 0.01], "vacancies'_and_guest_anions'_sites": [{"what": "anion vacancy", "bonded_sites": ["Hf", "Hf", "Hf", "Hf"], "nearest_vacancy_A": 2.6}, {"what": "anion vacancy", "bonded_sites": ["Hf", "Hf", "Hf", "Hf"], "nearest_vacancy_A": 2.6}], "effective_polar_frequency_per_cm": 186, "ions'_part_of_the_permittivity_33": {"linear": 62.3, "between fields of ±1 MV/cm": 65.1}}}, "monoclinic (P2₁/c)": {"orientation": "It has its long axis (when stress-free) at about 55° to the film's normal, its twofold axis at about 55° to the film's normal and the normal within its acute angle.", "mean_static_permittivity": {"r²SCAN+rVV10": 24.4, "r²SCAN": 25.1, "PBEsol": 24.4, "LDA": 22.7}, "static_permittivity_normal_to_the_film": {"r²SCAN+rVV10": 19.9, "r²SCAN": 20.4, "PBEsol": 20.8, "LDA": 19.8}, "static_permittivity's_principal_values": {"r²SCAN+rVV10": [15.4, 22.1, 35.8], "r²SCAN": [15.7, 22.8, 36.8], "PBEsol": [16.2, 22.9, 34.2], "LDA": [15.7, 21.6, 30.8]}, "mean_optical_permittivity": {"r²SCAN+rVV10": 4.96, "r²SCAN": 4.94, "PBEsol": 5.45, "LDA": 5.52}, "gap_eV": {"r²SCAN+rVV10": 1.53, "r²SCAN": 1.54, "PBEsol": 1.19, "LDA": 1.11, "HSE06": 2.12}, "lattice_constants_A": {"r²SCAN+rVV10": [5.048, 5.366, 5.16], "r²SCAN": [5.06, 5.387, 5.174], "PBEsol": [5.052, 5.364, 5.16], "LDA": [5.012, 5.311, 5.12]}, "what_explains_them_in_r²SCAN+rVV10": {"angles_deg": [84.8, 90.5, 88.1], "volume_per_cation_site_A3": 34.78, "density_g_per_cm3": 10.001, "by_element": {"Hf": {"coordination": 6.1, "bond_A": 2.115, "bader_charge_e": 2.65, "mean_born_charge_e": 5.11, "shift_against_O_pm_per_MV_per_cm": 1.21}, "O": {"coordination": 3.2, "bond_A": 2.119, "bader_charge_e": -1.37, "mean_born_charge_e": -2.64}}, "mean_stress_in_the_plane_GPa": 3.2, "vacancies'_and_guest_anions'_sites": [{"what": "anion vacancy", "bonded_sites": ["Hf", "Hf", "Hf", "Hf"], "nearest_vacancy_A": 4.1}, {"what": "anion vacancy", "bonded_sites": ["Hf", "Hf", "Hf"], "nearest_vacancy_A": 4.1}], "effective_polar_frequency_per_cm": 282, "ions'_part_of_the_permittivity_33": {"linear": 28.2, "between fields of ±1 MV/cm": 28.4}}}}, "r²SCAN+rVV10_structure_of_the_polar_phase": {"cell_A": [[10.457, 0.001, -0.001], [-0.003, 10.031, -0.001], [-0.003, 0.001, 10.048]], "fractional_positions": {"Hf": "0.9812 0.9914 0.9985; 0.9828 0.9905 0.5016; 0.0189 0.7564 0.7481; 0.0167 0.7593 0.2495; 0.9832 0.4912 0.0007; 0.9836 0.4904 0.4988; 0.0163 0.2584 0.7499; 0.0160 0.2580 0.2491; 0.7654 0.9905 0.7546; 0.7670 0.9919 0.2498; 0.7334 0.7617 0.9970; 0.7322 0.7594 0.5029; 0.7660 0.4923 0.7500; 0.7665 0.4927 0.2493; 0.7332 0.2597 0.0015; 0.7340 0.2583 0.4995; 0.4861 0.9897 0.9978; 0.4835 0.9911 0.5011; 0.5149 0.7602 0.7540; 0.5168 0.7587 0.2492; 0.4837 0.4912 0.0004; 0.4843 0.4918 0.4999; 0.5166 0.2589 0.7499; 0.5159 0.2587 0.2500; 0.2662 0.9910 0.7492; 0.2668 0.9910 0.2490; 0.2332 0.7586 0.0005; 0.2347 0.7590 0.4992; 0.2673 0.4898 0.7497; 0.2660 0.4911 0.2497; 0.2336 0.2581 0.0003; 0.2338 0.2587 0.4991", "O": "0.8811 0.8540 0.6323; 0.8678 0.8534 0.3755; 0.8821 0.8522 0.1182; 0.9330 0.5917 0.8202; 0.8160 0.5889 0.5671; 0.9354 0.5882 0.3164; 0.8148 0.5878 0.0658; 0.8676 0.3540 0.8742; 0.8826 0.3551 0.6252; 0.8675 0.3543 0.3744; 0.8824 0.3553 0.1250; 0.9346 0.0855 0.8159; 0.8155 0.0876 0.5644; 0.9355 0.0868 0.3170; 0.8171 0.0920 0.0716; 0.6302 0.8964 0.6319; 0.6180 0.8962 0.3753; 0.6329 0.8982 0.1187; 0.6871 0.6676 0.8143; 0.5658 0.6621 0.5665; 0.6852 0.6628 0.3176; 0.5657 0.6623 0.0662; 0.6186 0.3969 0.8747; 0.6330 0.3953 0.6253; 0.6176 0.3955 0.3748; 0.6320 0.3960 0.1252; 0.6827 0.1589 0.8218; 0.5656 0.1620 0.5673; 0.6848 0.1611 0.3168; 0.5648 0.1620 0.0674; 0.3673 0.8545 0.8745; 0.3818 0.8541 0.6245; 0.3682 0.8545 0.3742; 0.3832 0.8543 0.1242; 0.4360 0.5864 0.8173; 0.3152 0.5878 0.5667; 0.4352 0.5891 0.3166; 0.3157 0.5884 0.0671; 0.3683 0.3524 0.8748; 0.3829 0.3541 0.6245; 0.3674 0.3553 0.3747; 0.3820 0.3543 0.1250; 0.4377 0.0851 0.8142; 0.3152 0.0884 0.5675; 0.4345 0.0888 0.3184; 0.3156 0.0869 0.0650; 0.1130 0.8923 0.8749; 0.1328 0.8953 0.6245; 0.1178 0.8958 0.3749; 0.1323 0.8955 0.1247; 0.1865 0.6604 0.8172; 0.0655 0.6614 0.5659; 0.1848 0.6619 0.3166; 0.0665 0.6606 0.0683; 0.1175 0.3953 0.8744; 0.1325 0.3948 0.6246; 0.1174 0.3950 0.3744; 0.1325 0.3954 0.1249; 0.1848 0.1606 0.8171; 0.0655 0.1611 0.5670; 0.1852 0.1619 0.3158; 0.0647 0.1626 0.0656"}}, "notes_on_the_results": {"doubts": ["In r²SCAN the tetragonal cell has distorted with the cell's own period, and only 42% of the Hf and Zr that could have eight bonds keep them. That can halve its permittivity. The other methods are in a less distorted form.", "The methods disagree widely on the tetragonal phase's mean static permittivity: from 35.8 to 59.3.", "In every method the monoclinic cell lies 25 to 29% of the way from the pure phase to the tetragonal phase, so its permittivity can be far from an undistorted one's."]}, "run_times": ["one phase's search with PET-MAD, and its r²SCAN+rVV10 relaxations in our DFT code, 3 runs (96 atoms): 83 to 106 s each on 4 vCPUs (AMD EPYC).", "r²SCAN+rVV10 single points in our DFT code with a vacancy on each distinct site, and relaxations with steps from PET-MAD, 6 runs (94 to 95 atoms): 320 to 2,842 s each on 4 vCPUs (AMD EPYC).", "one phase's r²SCAN+rVV10 relaxations in our DFT code as a clamped film, with starts and steps from PET-MAD, 3 runs (94 atoms): 484 to 2,848 s each on 8 vCPUs (Intel Xeon).", "r²SCAN+rVV10 relaxations and responses to fields and strains, for 3 phases, in our DFT code (94 atoms): 6,727 s on 16 vCPUs (Intel Xeon 6975P-C).", "the phases relaxed again in r²SCAN, in our DFT code, with steps from PET-MAD (94 atoms): 675 s on 8 vCPUs (Intel Xeon).", "r²SCAN relaxations and responses to fields and strains, for 3 phases, in our DFT code (94 atoms): 131 s on one H100.", "the phases relaxed again in PBEsol, in our DFT code, with steps from PET-MAD (94 atoms): 456 s on 8 vCPUs (AMD EPYC).", "PBEsol relaxations and responses to fields and strains, for 3 phases, in our DFT code (94 atoms): 106 s on one H100.", "the phases relaxed again in LDA, in our DFT code, with steps from PET-MAD (94 atoms): 357 s on 8 vCPUs (Intel Xeon).", "LDA relaxations and responses to fields and strains, for 3 phases, in our DFT code (94 atoms): 95 s on one H100.", "HSE06 single points in our DFT code, with a search for lower electronic states (94 atoms): 109 s on one H100."]}